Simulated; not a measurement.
{"formula": "Ti5CuZn2", "space_group": "I4/mmm", "property": "relaxed structure and formation energy", "method": {"name": "r²SCAN", "program": "dft", "known_error": "On alloys and other crystals with few anions or none in our tests, it missed measured formation enthalpies by 0.05 eV per atom and volumes by 1.5% on average. Its competing phases and elements may have used any of our builds. Put on one zero, their energies agreed within 0.13 meV per atom in nine of ten, but about one magnetic run in fifty ended in another state."}, "notes": ["A learned potential took the relaxation's first steps, and DFT finished it. No distortion of lower symmetry was looked for, except any that an order of spins or orbitals brings, so the crystal may be unstable against one.", "The hull is built from a list of measured and predicted phases of these elements, in the same method. Most of those were relaxed by a learned potential and then loosely by DFT, which in a few left the potential's cell as it was.", "In our tests the cohesive energies of 22 transition metals missed by 0.4 eV per atom on average, and a compound carries its elements' errors in proportion.", "The states at the Fermi level are averaged over about 0.1 eV.", "A label such as Ti1 counts that element's sites, in the structure's order.", "The formation energy is relative to ω-Ti (lower in r²SCAN than its usual form), fcc Cu and hcp Zn.", "Our list of phases has no other structure of this formula, so none was compared.", "r²SCAN can give a metal moments that are too large, or that the real one lacks, and can choose the wrong order."], "values": {"formation_energy_eV_per_atom": -0.104, "energy_above_hull_meV_per_atom": 72, "cohesive_energy_eV_per_atom": 3.89, "band_gap_eV": 0.0, "states_at_fermi_level_per_eV_per_atom": 0.62, "unenhanced_sommerfeld_coefficient_mJ_per_K2_per_mol_of_atoms": 1.46, "density_g_per_cm3": 5.77, "volume_Å3_per_atom": 15.59, "magnetic_order": "antiferromagnetic", "kind_of_order_is_decided_in_this_method": true, "net_moment_μB_per_formula_unit": 0.0, "dimensions_of_bonding": 3, "is_polar": false, "nearest_neighbours_Å": {"Ti–Cu": 2.78, "Ti–Zn": 2.78}, "neighbours": {"Ti1": "4 Cu at 2.78 Å and 8 Ti at 2.85 Å [cuboctahedron]", "Ti2": "4 Zn (2 at 2.78 and 2 at 2.80 Å), 6 Ti (4 at 2.78 and 2 at 2.85 Å) and 2 Cu at 2.85 Å [cuboctahedron]", "Cu": "12 Ti (4 at 2.78 and 8 at 2.85 Å) [cuboctahedron]", "Zn": "8 Ti (4 at 2.78 and 4 at 2.80 Å) and 4 Zn at 2.78 Å [cuboctahedron]"}, "shortest_distances_of_other_pairs_Å": {"Cu–Cu": 3.93}, "lowest_mixture_of_other_formulas": [{"formula": "Ti8Cu3Zn", "space_group": "P4/mmm", "share_of_atoms": 0.5, "formation_energy_eV_per_atom": -0.131, "structure_is_by_analogy": true}, {"formula": "Ti2Zn", "space_group": "I4/mmm", "share_of_atoms": 0.25, "formation_energy_eV_per_atom": -0.18, "structure_is_from": "the Materials Project"}, {"formula": "TiZn", "space_group": "P4/mmm", "share_of_atoms": 0.25, "formation_energy_eV_per_atom": -0.263, "structure_is_by_analogy": true}], "energy_above_that_mixture_meV_per_atom": 72}, "structure": {"cell": {"a": 3.928, "c": 16.167}, "sites": [["Ti", "2a", 0, 0, 0], ["Ti", "8g", 0, 0.5, 0.1275], ["Cu", "2b", 0, 0, 0.5], ["Zn", "4e", 0, 0, 0.2512]], "relaxed_in": "r²SCAN", "before_relaxation": {"source": "a calculated one from the Alexandria database", "space_group": "I4/mmm", "cell": {"a": 3.943, "c": 16.129}, "sites": [["Ti", "2a", 0, 0, 0], ["Ti", "8g", 0, 0.5, 0.1252], ["Cu", "2b", 0, 0, 0.5], ["Zn", "4e", 0, 0, 0.2518]]}}, "run_times": {"relaxation_and_ground_state": ["The learned potential PET-MAD, first guess at the structure, which DFT may not use (8 atoms): 10 s on 4 vCPUs (Intel Xeon).", "r²SCAN single point, 9 runs (8 atoms): from 6 s (64 k-points, spin-polarised) to 40 s (400 k-points, spin-polarised, light settings) on 4 vCPUs, summing to 3.3 min.", "r²SCAN single point, 6 runs (16 atoms, spin-polarised): from 16 s (200 k-points, light settings) to 30 s (196 k-points, light settings) on 16 vCPUs, summing to 2.0 min.", "r²SCAN relaxation, 2 runs (spin-polarised, 5 steps): 10 s (8 atoms, 400 k-points) and 71 s (16 atoms, 392 k-points) on 16 vCPUs.", "r²SCAN single point, 2 runs (8 atoms, 400 k-points, spin-polarised, light settings): 2.2 to 2.5 min each on 4 vCPUs (Intel Xeon).", "r²SCAN single point, 3 runs (16 atoms, spin-polarised, light settings): from 21 s (200 k-points) to 65 s (196 k-points) on 16 vCPUs, summing to 2.5 min.", "r²SCAN single point with band energies (16 atoms, 392 k-points, bands at 111 k-points, spin-polarised): 33 s on 16 vCPUs (AMD EPYC).", "Together these used 2.3 vCPU-hours."]}}